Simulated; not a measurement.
{"formula": "WMo", "space_group": "P4/nmm", "property": "surface energy and work function", "of": {"face": "(1 0 1)", "termination": "half a plane of Mo, with WMo at 0.91 Å beneath it as cut"}, "method": {"name": "r²SCAN on a slab", "program": "dft", "known_error": "In our r²SCAN tests, work functions were 0.2 eV too low on average and up to 0.7 (37 faces of 16 crystals), and five elements' mean surface energies within 21% of measurement; compounds' are untested."}, "notes": ["The surface stress is rough: in our test on one face of a metal, it went from 0.8 to 1.9 N/m with the mesh and the thickness.", "The cut leaves half of one plane on each side, and a face that ends in a whole plane can have very different values.", "The slab is bare and stoichiometric. A learned potential (PET-OMat) chose its cut and starting positions, from which r²SCAN relaxed it. A reconstruction may have been missed, and no other thickness was tried.", "The values leave out spin–orbit coupling."], "structure": {"origin_choice": 2, "cell": {"a": 4.469, "c": 6.321}, "sites": [["W", "2a", 0.75, 0.25, 0], ["W", "2c", 0.25, 0.25, 0.2512], ["Mo", "2b", 0.75, 0.25, 0.5], ["Mo", "2c", 0.25, 0.25, 0.7499]], "relaxed_in": "r²SCAN", "starting_structure": "a calculated one from the Alexandria database", "slab": {"atoms": 24, "thickness_A": 10.9, "surface_cell": {"a": 4.47, "b": 7.74, "gamma": 90.0}}}, "values": {"surface_energy_J_per_m2": 3.49, "work_function_eV": 3.88, "tensile_surface_stress_averaged_over_directions_N_per_m": 2.0, "outer_atoms_move_out_from_slab_middle_A": {"Mo": -0.28}}, "ground_state": {"method": "r²SCAN", "program": "dft", "energy_above_hull_meV_per_atom": 7, "magnetic_order": "none"}, "notes_on_the_results": {"notes": ["The cut breaks 34.7 W–Mo (2.73 to 3.16 Å), 23.1 Mo–Mo (2.74 to 3.16 Å) and 11.6 W–W (2.74 to 3.16 Å) bonds per nm², for the two new faces together.", "Another cut of this face gives 3.45 J/m², as the mean of its two sides.", "The remaining notes are on the crystal's structure and ground state.", "The crystal lies 7 meV per atom above another structure of this formula, one from OQMD in space group Pm-3m."]}, "run_times": {"this_property": ["The learned potential PET-OMat, first guess at the structure, which DFT may not use (8 atoms): 8 s on 4 vCPUs (AMD EPYC).", "The learned potential PET-OMat, screening and relaxations of candidate slabs, 4 runs (at most 112 atoms): from 25 s (1 face) to 2.0 min (13 faces) on 16 vCPUs (AMD EPYC), summing to 3.4 min.", "r²SCAN relaxation in a fixed cell, 5 runs (cell with vacuum): from 14 s (16 atoms, 81 k-points, 6 steps) to 35 s (24 atoms, 45 k-points, 6 steps) on 16 vCPUs (AMD EPYC), summing to 2.1 min.", "r²SCAN single point, 4 runs (cell with vacuum): from 14 s (16 atoms, 169 k-points) to 34 s (24 atoms, 91 k-points) on 16 vCPUs (AMD EPYC), summing to 1.8 min.", "r²SCAN single point, 4 runs: from 25 s (8 atoms, 1,859 k-points) to 67 s (8 atoms, 1,638 k-points) on 4 vCPUs (Intel Xeon), summing to 3.3 min.", "Together these used 2.2 vCPU-hours.", "These runs were for 5 cuts of its faces together."]}}